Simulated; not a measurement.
{"material": "amorphous Sb₂₇Ge₇Te₆₆", "nominal_atomic_percent": {"Ge": 7.0, "Sb": 27.0, "Te": 66.0}, "how_its_cells_were_made": "A learned potential (a NEP) cooled 6 melts of about 100 atoms (starting temperature 1200 K) at 0.7 to 2.1 K/ps, under 0.3 GPa, and another, PET-MAD, annealed them. VASP, in r²SCAN+rVV10 without spin, then relaxed each glass's atoms and volume at 0 K. The melts were cooled under a load, which was chosen to bring six trial glasses near their measured densities. So fast a quench leaves more disorder than a real glass has, and the composition may really crystallise or unmix.", "cell": "Number 4 of 6. One cell's values scatter about the glass's.", "atoms_in_the_cell": {"Ge": 7, "Sb": 28, "Te": 68}, "structure": {"method": "A learned potential's quench, last relaxed in r²SCAN+rVV10 by our DFT code.", "cubic_cell_side_angstrom": 15.265, "positions_angstrom": {"Ge": [[13.59, 10.47, 7.52], [0.74, 12.47, 4.96], [8.77, 0.87, 7.72], [8.01, 7.72, 4.65], [10.49, 6.31, 6.91], [8.54, 3.79, 10.02], [9.76, 9.97, 7.45]], "Sb": [[4.04, 5.5, 12.43], [0.31, 12.22, 12.21], [9.49, 2.78, 5.97], [1.84, 8.1, 2.96], [0.35, 8.4, 7.05], [12.52, 10.84, 10.02], [13.32, 4.49, 14.35], [7.93, 12.17, 10.79], [1.39, 5.24, 9.74], [13.08, 8.32, 13.02], [2.17, 15.26, 2.83], [6.47, 7.36, 2.41], [2.96, 1.13, 8.05], [14.15, 13.45, 1.62], [4.0, 4.51, 2.22], [11.52, 13.28, 12.9], [12.06, 2.15, 2.79], [4.59, 10.74, 11.36], [7.11, 10.78, 14.38], [15.16, 4.9, 5.67], [7.99, 5.05, 13.34], [10.2, 5.77, 1.98], [14.71, 3.15, 9.36], [5.93, 0.14, 4.14], [3.77, 13.06, 14.86], [3.25, 1.76, 12.0], [9.33, 13.55, 4.56], [2.52, 11.69, 8.07]], "Te": [[12.24, 5.77, 12.06], [6.25, 8.26, 13.35], [7.61, 10.01, 5.92], [11.35, 12.56, 2.13], [7.8, 5.97, 6.58], [3.86, 3.82, 9.74], [6.95, 12.53, 2.39], [8.67, 0.87, 3.49], [3.37, 8.65, 9.9], [5.12, 14.86, 9.82], [9.73, 13.64, 0.17], [14.48, 7.62, 4.6], [11.98, 0.41, 14.44], [1.9, 14.85, 13.77], [9.86, 12.24, 8.74], [11.79, 14.07, 5.98], [7.34, 14.19, 6.72], [0.75, 1.34, 0.73], [12.34, 8.21, 0.54], [10.65, 0.31, 9.5], [3.06, 13.94, 6.29], [11.75, 4.6, 4.16], [1.13, 0.75, 10.27], [0.34, 2.08, 6.91], [14.91, 14.91, 4.13], [12.11, 1.64, 5.84], [9.66, 7.74, 15.0], [5.06, 11.22, 3.94], [5.59, 3.59, 13.75], [4.99, 2.5, 5.58], [14.58, 3.27, 2.3], [15.21, 9.88, 10.59], [4.32, 9.62, 1.73], [2.27, 5.76, 7.04], [13.98, 2.01, 13.1], [1.73, 3.95, 13.09], [13.57, 11.67, 14.24], [5.48, 11.46, 8.3], [8.54, 9.97, 1.41], [13.37, 13.58, 10.56], [6.03, 14.81, 13.01], [2.62, 2.92, 4.17], [2.33, 9.97, 5.65], [7.73, 4.61, 2.46], [5.65, 8.7, 8.1], [9.55, 2.9, 12.25], [8.77, 14.86, 11.51], [7.24, 0.57, 0.0], [6.8, 2.21, 8.83], [10.64, 4.06, 8.45], [1.96, 12.56, 1.74], [9.32, 10.47, 12.61], [0.13, 9.25, 0.85], [14.22, 11.08, 3.22], [3.07, 13.13, 10.73], [10.47, 8.08, 3.88], [4.94, 1.11, 1.48], [0.44, 7.63, 13.72], [7.44, 6.03, 10.74], [4.5, 6.41, 4.25], [4.09, 7.22, 14.91], [1.66, 5.76, 1.27], [11.59, 10.8, 5.71], [10.56, 8.1, 9.02], [13.69, 5.71, 7.92], [14.87, 12.76, 7.39], [2.66, 10.67, 13.61], [10.87, 3.47, 0.18]]}}, "density": {"method": "The volume that VASP's r²SCAN+rVV10 gave after the learned potential's quench.", "known_error": "It was about 4% under the measured density in 32 chalcogenide glasses and films.", "g_per_cm3": 5.88}, "thermal_conductivity": {"method": "Calculated by the harmonic theory of Allen and Feldman, in r²SCAN+rVV10 without spin, by our plane-wave PAW DFT code. That relaxed the cell's atoms again at its volume, to 0.003 eV/Å, and found its force constants by perturbation theory, at 300 eV and Γ. They were interpolated to 4×4×4 wavevectors. The long-ranged forces of the Born charges are left out in this cell, where the filled and empty levels at that k-point, which may be a defect's, lie within 0.5 eV, and the levels there are smeared by 0.05 eV. A mode's diffusivity sums its couplings to the others by the heat flux, and we gave that sum's delta function a Gaussian's standard deviation of 0.26 meV, which is four spacings of the lower half of the modes. The modes have Bose–Einstein statistics, and the structure is frozen at every temperature. Anharmonicity, the long free paths of sound waves, any electrons' heat and a film's interfaces are left out.", "known_error": "It usually reads low, and it failed its check on changes. For about 35 chalcogenide glasses and films at room temperature, it gave a median of about 0.75 of the measured value, and 0.6 to 1.15 for eight in ten. Most bulk selenides read about 0.7, as did Ge₂Sb₂Te₅, the best-measured film, while one laboratory's films and two Te-rich glasses mostly read high. It followed the changes among bulk Ge–Ga–Se glasses, but among like tellurides it did worse than assuming none. Other temperatures are unchecked, and many such glasses soften or crystallise below 600 K.", "at_300_k_w_per_m_k": 0.159, "along_x_y_and_z_at_300_k_w_per_m_k": [0.164, 0.158, 0.156], "by_temperature_w_per_m_k": {"100 K": 0.15, "150 K": 0.156, "200 K": 0.158, "250 K": 0.159, "300 K": 0.159, "400 K": 0.16, "500 K": 0.16, "600 K": 0.16}}, "notes_on_the_results": {"remarks": ["4 of the 6 melts showed Bragg peaks at first, and ended amorphous only when cooled again, faster."]}, "run_times": ["r²SCAN+rVV10 relaxation, perturbation theory and Allen–Feldman sums in our DFT code (103 atoms): 3,950 s on 16 vCPUs (AMD EPYC)."]}